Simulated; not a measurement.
{"material": "I-4 Ni₃P(110) on R-3m Y₂C(0001)", "family": "joints between two conductors", "design": {"substrate": "Y2C", "film": "Ni3P", "fit": 1}, "method": "One abrupt interface between two stoichiometric slabs in vacuum, at 0 K, with the film strained to the substrate. Each crystal was relaxed beforehand in r²SCAN+rVV10 in VASP. The learned potential PET-MAD ranked its faces and endings, and with D3 chose the arrangement, and but for a ferromagnet set the film's thinning and inner displacements and each slab's far face, which DFT holds as they are. r²SCAN+rVV10 in our DFT code (PAW, 480 eV, dipole correction) relaxed up to 6 Å on each side of the interface, and the same atoms of each slab alone, for up to three pairs of endings. The values are those of the pair with the highest work of separation less what its two cuts cost in the potential.", "check_against_measurements": {"summary": "The works were compared with published values for 30 pairs. The 6 pairs of solid elements, whose values rest on estimated surface energies, were 0.27 J/m² off (root mean square), but the 24 of a metal on a carbide, nitride or boride, mostly measured as liquid drops and then raised by 28% (the median by which the solid metals' calculated surface energies exceed their liquids' measured surface tensions), were 1.3 J/m² too high on average, and their differences hardly beat predicting none (1.15 against 1.26 J/m²). The work functions of 41 faces, nearly all of elements, were 0.31 eV off, and 0.11 eV too low on average. Works between other compounds, and the distance, are unchecked. About a fifth of the library was added after this comparison: most of its magnets, ordered alloys and semimetals, every crystal of over 24 atoms, and those with Pr, Nd or a noble gas.", "properties": {"work of separation": {"bar": "missed, with an error in a change of 1.18 J/m², against a bar of 0.45 and 1.44 for predicting no change", "least_change_taken_as_resolved": "1.45 J/m²"}, "contact potential": {"bar": "missed, with an error in a change of 0.41 eV, against a bar of 0.30 and 0.82 for predicting no change", "least_change_taken_as_resolved": "0.45 eV"}}}, "warnings": ["Nothing tests whether the two crystals would react, or whether this interface could be grown. Other faces, endings or oxygen contents can give very different values."], "substrate": {"formula": "Y2C", "space_group": "R-3m", "lattice_lengths_A": [3.61, 3.61, 18.305], "face": "(0001)", "cells_in_the_ending": 1, "outer_planes_before_relaxing": "Y, C at 1.3 Å, Y at 2.7 Å", "bare_work_function_eV": 4.01}, "film": {"formula": "Ni3P", "space_group": "I-4", "lattice_lengths_A": [8.844, 8.844, 4.317], "face": "(110)", "cells_in_the_ending": 1, "outer_planes_before_relaxing": "Ni₂, NiP at 0.4 Å, P at 1.0 Å, Ni at 1.3 Å", "bare_work_function_eV": 4.89}, "fit": "5 cells of Ni₃P(110) on 12 of Y₂C(0001), with [1-15] along [10-10], in 135.4 Å² and 232 atoms; the film is strained by +0.4% and +0.0% in the plane and +0.1% along its normal", "values": {"work_of_separation_J_per_m2": 3.15, "shortest_distance_across_A": 2.66, "contact_potential_eV": 0.88}, "standard_errors": {}, "definitions": {"work_of_separation_J_per_m2": "The energy to part the interface into two relaxed slabs, with the film still strained.", "shortest_distance_across_A": "The shortest distance between an atom of the substrate and one of the film.", "contact_potential_eV": "The film's work function less the substrate's, on the bare faces that join."}, "search": ["the learned potential PET-MAD, with D3's dispersion, relaxed 32 placings, and has a work of separation of 3.14 J/m² for this one", "Y₂C ends, before relaxing and in one cell of its face, in Y, C at 1.3 Å, Y at 2.7 Å", "Ni₃P ends, before relaxing and in one cell of its face, in Ni₂, NiP at 0.4 Å, P at 1.0 Å, Ni at 1.3 Å"], "other_endings": [], "bonding": "shortest distance across 2.66 Å (Ni–Y, the film's atom first); contacts within 1.17 times their covalent radii and 0.7 Å of both atoms' shortest: Ni–Y 22.9 per nm² at 2.66–3.47 Å, P–Y 8.9 per nm² at 2.83–3.39 Å", "structure": {"cell_A": [[0.0, 12.506, 0.0], [-10.831, -6.253, 0.0], [0.0, 0.0, 35.84]], "symbols": "Y C Y Y C Y Y C Y Y C Y Y C Y Y C Y Y C Y Y C Y Y C Y Y C Y Y C Y Y C Y Y C Y Y C Y Y C Y Y C Y Y C Y Y C Y Y C Y Y C Y Y C Y Y C Y Y C Y Y C Y Ni Ni P Ni P Ni Ni Ni Ni Ni Ni P Ni P Ni Ni Ni Ni P Ni P Ni Ni Ni Ni Ni Ni P Ni P Ni Ni Ni Ni P Ni P Ni Ni Ni Ni Ni Ni P Ni P Ni Ni Ni Ni P Ni P Ni Ni Ni Ni Ni Ni P Ni P Ni Ni Ni Ni P Ni P Ni Ni Ni Ni Ni Ni P Ni P Ni Ni Ni Ni P Ni P Ni Ni Ni Ni Ni Ni P Ni P Ni Ni Ni Ni P Ni P Ni Ni Ni Ni Ni Ni P Ni P Ni Ni Ni Ni P Ni P Ni Ni Ni Ni Ni Ni P Ni P Ni Ni Ni Ni P Ni P Ni Ni Ni Ni Ni Ni P Ni P Ni Ni Ni Ni P Ni P Ni Ni Ni Ni Ni Ni P Ni P Ni Ni", "substrate_atoms": 72, "positions_from_the_learned_potential_A": [[-9.01, -1.03, 6.95], [-7.21, -2.07, 8.25], [-9.01, -3.11, 9.63], [-7.22, -2.06, 13.15], [-9.06, -3.12, 14.4], [-9.07, -1.07, 15.8], [-5.4, -1.03, 6.95], [-3.6, -2.07, 8.25], [-5.4, -3.11, 9.63], [-3.65, -2.1, 13.11], [-5.43, -3.13, 14.43], [-5.38, -1.02, 15.87], [-7.2, 2.1, 6.95], [-5.4, 1.06, 8.25], [-7.2, 0.01, 9.63], [-5.46, 1.05, 13.16], [-7.25, 0.02, 14.45], [-7.21, 2.16, 15.9], [-9.01, 5.22, 6.95], [-7.21, 4.18, 8.25], [-9.01, 3.14, 9.63], [-7.26, 4.19, 13.16], [-9.07, 3.14, 14.44], [-9.09, 5.25, 15.81], [-3.59, 2.1, 6.95], [-1.79, 1.06, 8.25], [-3.59, 0.01, 9.63], [-1.87, 0.99, 13.05], [-3.64, -0.01, 14.41], [-3.66, 2.09, 15.8], [-5.4, 5.22, 6.95], [-3.6, 4.18, 8.25], [-5.4, 3.14, 9.63], [-3.69, 4.15, 13.06], [-5.45, 3.17, 14.47], [-5.44, 5.27, 15.83], [-7.2, -4.16, 6.95], [-5.4, 7.31, 8.25], [-7.2, 6.27, 9.63], [-5.46, 7.31, 13.11], [-7.27, 6.3, 14.47], [-7.24, -4.14, 15.83], [-10.81, -4.16, 6.95], [-9.01, -5.2, 8.25], [-10.81, -6.24, 9.63], [-9.04, -5.21, 13.09], [-0.06, -0.03, 14.34], [-0.09, 2.05, 15.67], [-1.79, 5.22, 6.95], [-10.82, -2.07, 8.25], [-1.79, 3.14, 9.63], [-10.83, -2.1, 13.03], [-1.86, 3.09, 14.27], [-1.85, 5.15, 15.64], [-3.59, 8.35, 6.95], [-1.79, 7.31, 8.25], [-3.59, 6.27, 9.63], [-1.82, 7.28, 13.04], [-3.64, 6.24, 14.33], [-3.6, 8.28, 15.77], [-10.81, 2.1, 6.95], [-9.01, 1.06, 8.25], [-10.81, 0.01, 9.63], [-9.01, 1.06, 13.14], [-0.01, 6.22, 14.34], [-0.05, 8.26, 15.81], [-1.79, -1.03, 6.95], [-10.82, 4.18, 8.25], [-1.79, 9.39, 9.63], [-0.02, 10.39, 13.1], [-1.82, 9.33, 14.37], [-1.86, 11.4, 15.81], [-6.5, 6.56, 28.89], [-9.07, 6.22, 28.84], [-8.11, -4.39, 28.72], [-10.52, 4.13, 28.61], [-8.98, 2.54, 28.3], [-7.96, 4.45, 27.82], [-5.7, 5.64, 26.82], [-7.86, 6.87, 26.76], [-9.94, 5.68, 26.46], [-9.91, 3.19, 26.34], [-7.67, 4.56, 25.43], [-7.6, -4.31, 25.1], [-6.17, 6.53, 24.53], [-8.61, 2.8, 24.57], [-8.62, 6.43, 24.21], [-10.23, 4.4, 24.16], [-7.69, -4.15, 22.83], [-8.08, 4.27, 22.85], [-7.1, 6.17, 22.43], [-9.38, 2.19, 22.5], [-10.12, 4.27, 21.94], [-9.1, 6.24, 21.58], [-6.74, 7.48, 20.68], [-6.72, 5.0, 20.54], [-8.79, 3.8, 20.31], [-0.23, 11.31, 20.19], [-8.78, 6.43, 19.2], [-6.66, 6.3, 18.7], [-7.31, -4.02, 18.51], [-9.73, 4.61, 18.47], [-7.58, 4.46, 18.1], [-9.19, 2.49, 18.09], [-2.16, -0.94, 28.89], [-4.74, -1.29, 28.84], [-3.78, 0.62, 28.72], [-6.18, -3.37, 28.61], [-4.64, 7.54, 28.3], [-3.63, 9.45, 27.82], [-1.37, 10.65, 26.82], [-3.53, -0.64, 26.76], [-5.61, -1.83, 26.46], [-5.58, 8.19, 26.34], [-3.34, 9.56, 25.43], [-3.27, 0.69, 25.1], [-1.84, -0.98, 24.53], [-4.28, 7.8, 24.57], [-4.29, -1.07, 24.21], [-5.9, -3.11, 24.16], [-3.36, 0.86, 22.84], [-3.74, 9.25, 22.84], [-2.78, -1.33, 22.45], [-5.02, 7.15, 22.48], [-5.77, -3.27, 21.92], [-4.77, -1.28, 21.59], [-2.45, 0.01, 20.69], [-2.45, 10.0, 20.58], [-4.5, 8.8, 20.21], [-6.66, -2.41, 20.2], [-4.48, -1.03, 19.2], [-2.25, -1.15, 18.81], [-2.9, 0.88, 18.28], [-5.45, -2.8, 18.29], [-3.31, 9.63, 18.09], [-4.98, 7.52, 18.08], [-8.66, -2.19, 28.89], [-0.41, 3.72, 28.84], [-10.28, -0.63, 28.72], [-1.85, 1.63, 28.61], [-0.31, 0.04, 28.3], [-10.13, -4.31, 27.82], [-7.87, -3.11, 26.82], [-10.03, -1.89, 26.76], [-1.28, 3.17, 26.46], [-1.25, 0.69, 26.34], [-9.83, -4.2, 25.43], [-9.77, -0.56, 25.1], [-8.34, -2.23, 24.53], [-10.78, -5.96, 24.57], [-10.79, -2.32, 24.21], [-1.56, 1.89, 24.16], [-9.85, -0.39, 22.83], [-10.25, -4.48, 22.84], [-9.28, -2.57, 22.43], [-0.71, -0.31, 22.5], [-1.45, 1.76, 21.91], [-0.43, 3.74, 21.52], [-8.94, -1.25, 20.66], [-8.91, -3.75, 20.56], [-0.15, 1.29, 20.25], [-2.39, 2.55, 20.13], [-0.19, 3.97, 19.08], [-8.87, -2.4, 18.73], [-9.49, -0.22, 18.39], [-1.09, 2.13, 18.36], [-9.76, -4.24, 18.11], [-0.46, -0.03, 18.04], [-4.33, 2.81, 28.89], [-6.91, 2.47, 28.84], [-5.95, 4.37, 28.72], [-8.35, 0.38, 28.61], [-6.81, -1.21, 28.3], [-5.8, 0.69, 27.82], [-3.54, 1.89, 26.82], [-5.7, 3.12, 26.76], [-7.78, 1.92, 26.46], [-7.75, -0.56, 26.34], [-5.5, 0.8, 25.43], [-5.43, 4.45, 25.1], [-4.01, 2.77, 24.53], [-6.45, -0.95, 24.57], [-6.45, 2.68, 24.21], [-8.06, 0.64, 24.16], [-5.52, 4.61, 22.84], [-5.91, 0.5, 22.85], [-4.94, 2.42, 22.45], [-7.21, -1.58, 22.49], [-7.94, 0.5, 21.94], [-6.93, 2.48, 21.6], [-4.59, 3.74, 20.71], [-4.6, 1.23, 20.57], [-6.65, 0.04, 20.27], [-8.87, 1.33, 20.21], [-6.6, 2.66, 19.23], [-4.42, 2.54, 18.78], [-5.07, 4.62, 18.43], [-7.6, 0.88, 18.41], [-5.47, 0.8, 18.06], [-7.12, -1.28, 18.1], [-10.83, 1.56, 28.89], [-2.57, 7.47, 28.84], [-1.62, 9.37, 28.72], [-4.02, 5.38, 28.61], [-2.48, 3.79, 28.3], [-1.46, 5.7, 27.82], [-10.04, 0.64, 26.82], [-1.37, 8.12, 26.76], [-3.44, 6.93, 26.46], [-3.42, 4.44, 26.34], [-1.17, 5.81, 25.43], [-1.1, 9.45, 25.1], [-10.5, 1.52, 24.53], [-2.12, 4.05, 24.57], [-2.12, 7.69, 24.21], [-3.73, 5.65, 24.16], [-1.19, 9.61, 22.84], [-1.58, 5.51, 22.83], [-0.61, 7.43, 22.44], [-2.86, 3.42, 22.49], [-3.6, 5.49, 21.88], [-2.59, 7.48, 21.54], [-0.29, 8.78, 20.68], [-0.28, 6.26, 20.56], [-2.33, 5.06, 20.18], [-4.5, 6.32, 20.12], [-2.37, 7.74, 19.13], [-0.17, 7.65, 18.79], [-0.77, 9.75, 18.26], [-3.3, 5.97, 18.19], [-1.13, 5.88, 18.1], [-2.7, 3.76, 18.03]], "relaxed_positions_A": [[-9.01, -1.03, 6.95], [-7.21, -2.07, 8.25], [-9.01, -3.11, 9.63], [-7.23, -2.06, 13.08], [-9.06, -3.14, 14.36], [-9.07, -1.09, 15.75], [-5.4, -1.03, 6.95], [-3.6, -2.07, 8.25], [-5.4, -3.11, 9.63], [-3.65, -2.1, 13.05], [-5.44, -3.12, 14.37], [-5.39, -1.02, 15.81], [-7.2, 2.1, 6.95], [-5.4, 1.06, 8.25], [-7.2, 0.01, 9.63], [-5.47, 1.04, 13.09], [-7.26, 0.01, 14.4], [-7.23, 2.15, 15.84], [-9.01, 5.22, 6.95], [-7.21, 4.18, 8.25], [-9.01, 3.14, 9.63], [-7.27, 4.18, 13.09], [-9.08, 3.12, 14.39], [-9.09, 5.23, 15.76], [-3.59, 2.1, 6.95], [-1.79, 1.06, 8.25], [-3.59, 0.01, 9.63], [-1.86, 0.99, 13.01], [-3.64, -0.01, 14.36], [-3.67, 2.09, 15.75], [-5.4, 5.22, 6.95], [-3.6, 4.18, 8.25], [-5.4, 3.14, 9.63], [-3.68, 4.15, 13.0], [-5.46, 3.16, 14.4], [-5.46, 5.27, 15.76], [-7.2, -4.16, 6.95], [-5.4, 7.31, 8.25], [-7.2, 6.27, 9.63], [-5.46, 7.31, 13.04], [-7.27, 6.28, 14.4], [-7.26, -4.16, 15.75], [-10.81, -4.16, 6.95], [-9.01, -5.2, 8.25], [-10.81, -6.24, 9.63], [-9.06, -5.22, 13.03], [-0.05, -0.03, 14.32], [-0.09, 2.05, 15.64], [-1.79, 5.22, 6.95], [-10.82, -2.07, 8.25], [-1.79, 3.14, 9.63], [-10.84, -2.1, 12.99], [-1.85, 3.09, 14.26], [-1.86, 5.16, 15.6], [-3.59, 8.35, 6.95], [-1.79, 7.31, 8.25], [-3.59, 6.27, 9.63], [-1.82, 7.28, 13.0], [-3.64, 6.24, 14.3], [-3.61, 8.3, 15.71], [-10.81, 2.1, 6.95], [-9.01, 1.06, 8.25], [-10.81, 0.01, 9.63], [-9.03, 1.05, 13.09], [-0.02, 6.22, 14.32], [-0.06, 8.27, 15.77], [-1.79, -1.03, 6.95], [-10.82, 4.18, 8.25], [-1.79, 9.39, 9.63], [-0.03, 10.39, 13.06], [-1.83, 9.34, 14.34], [-1.87, 11.41, 15.77], [-6.48, 6.57, 28.88], [-9.06, 6.23, 28.83], [-8.1, -4.38, 28.71], [-10.51, 4.14, 28.6], [-8.97, 2.55, 28.29], [-7.95, 4.46, 27.81], [-5.69, 5.65, 26.82], [-7.85, 6.88, 26.75], [-9.93, 5.69, 26.45], [-9.9, 3.2, 26.33], [-7.66, 4.57, 25.43], [-7.59, -4.3, 25.09], [-6.16, 6.54, 24.52], [-8.6, 2.81, 24.56], [-8.61, 6.44, 24.2], [-10.22, 4.41, 24.15], [-7.68, -4.14, 22.81], [-8.07, 4.27, 22.83], [-7.09, 6.18, 22.41], [-9.39, 2.2, 22.48], [-10.11, 4.29, 21.92], [-9.08, 6.26, 21.53], [-6.74, 7.5, 20.65], [-6.73, 5.0, 20.53], [-8.79, 3.8, 20.29], [-0.22, 11.32, 20.15], [-8.77, 6.45, 19.12], [-6.63, 6.31, 18.69], [-7.29, -4.01, 18.43], [-9.72, 4.61, 18.45], [-7.58, 4.48, 18.04], [-9.16, 2.47, 18.04], [-2.15, -0.93, 28.88], [-4.73, -1.28, 28.83], [-3.77, 0.63, 28.71], [-6.17, -3.36, 28.6], [-4.63, 7.55, 28.29], [-3.62, 9.46, 27.81], [-1.36, 10.66, 26.82], [-3.52, -0.63, 26.75], [-5.6, -1.82, 26.45], [-5.57, 8.2, 26.33], [-3.33, 9.57, 25.43], [-3.26, 0.7, 25.09], [-1.83, -0.97, 24.52], [-4.27, 7.81, 24.56], [-4.28, -1.06, 24.2], [-5.89, -3.1, 24.15], [-3.35, 0.87, 22.82], [-3.75, 9.26, 22.81], [-2.77, -1.32, 22.43], [-5.02, 7.16, 22.45], [-5.77, -3.25, 21.89], [-4.75, -1.26, 21.55], [-2.44, 0.02, 20.67], [-2.45, 10.01, 20.55], [-4.49, 8.81, 20.19], [-6.66, -2.4, 20.16], [-4.46, -1.01, 19.15], [-2.24, -1.13, 18.78], [-2.88, 0.92, 18.22], [-5.43, -2.83, 18.27], [-3.3, 9.66, 18.04], [-4.96, 7.51, 18.02], [-8.65, -2.18, 28.88], [-0.4, 3.73, 28.83], [-10.27, -0.62, 28.71], [-1.84, 1.64, 28.6], [-0.3, 0.05, 28.29], [-10.12, -4.3, 27.81], [-7.86, -3.1, 26.82], [-10.02, -1.88, 26.75], [-1.27, 3.18, 26.45], [-1.24, 0.7, 26.33], [-9.82, -4.19, 25.43], [-9.76, -0.55, 25.09], [-8.33, -2.22, 24.52], [-10.77, -5.94, 24.56], [-10.78, -2.31, 24.2], [-1.55, 1.9, 24.15], [-9.85, -0.38, 22.81], [-10.24, -4.48, 22.81], [-9.27, -2.56, 22.41], [-0.71, -0.3, 22.48], [-1.44, 1.79, 21.89], [-0.42, 3.76, 21.48], [-8.93, -1.23, 20.64], [-8.91, -3.74, 20.54], [-0.14, 1.3, 20.24], [-2.37, 2.56, 20.11], [-0.17, 4.01, 19.03], [-8.84, -2.38, 18.72], [-9.48, -0.18, 18.32], [-1.07, 2.13, 18.36], [-9.75, -4.21, 18.08], [-0.44, -0.03, 18.0], [-4.32, 2.82, 28.88], [-6.9, 2.48, 28.83], [-5.94, 4.38, 28.71], [-8.34, 0.39, 28.6], [-6.8, -1.2, 28.29], [-5.79, 0.7, 27.81], [-3.53, 1.9, 26.82], [-5.69, 3.13, 26.75], [-7.77, 1.93, 26.45], [-7.74, -0.55, 26.33], [-5.49, 0.81, 25.43], [-5.42, 4.46, 25.09], [-4.0, 2.78, 24.52], [-6.44, -0.94, 24.56], [-6.44, 2.69, 24.2], [-8.05, 0.65, 24.15], [-5.51, 4.62, 22.82], [-5.91, 0.51, 22.83], [-4.93, 2.43, 22.43], [-7.21, -1.57, 22.47], [-7.94, 0.52, 21.92], [-6.92, 2.5, 21.57], [-4.58, 3.75, 20.68], [-4.6, 1.24, 20.55], [-6.64, 0.05, 20.26], [-8.86, 1.34, 20.18], [-6.59, 2.69, 19.18], [-4.41, 2.54, 18.75], [-5.06, 4.63, 18.37], [-7.57, 0.87, 18.41], [-5.46, 0.8, 18.02], [-7.09, -1.28, 18.04], [-10.82, 1.57, 28.88], [-2.56, 7.48, 28.83], [-1.61, 9.38, 28.71], [-4.01, 5.39, 28.6], [-2.47, 3.8, 28.29], [-1.45, 5.71, 27.81], [-10.03, 0.65, 26.82], [-1.36, 8.13, 26.75], [-3.43, 6.94, 26.45], [-3.41, 4.45, 26.33], [-1.16, 5.82, 25.43], [-1.09, 9.46, 25.09], [-10.49, 1.53, 24.52], [-2.11, 4.06, 24.56], [-2.11, 7.7, 24.2], [-3.72, 5.66, 24.15], [-1.19, 9.62, 22.82], [-1.58, 5.51, 22.8], [-0.61, 7.44, 22.42], [-2.86, 3.43, 22.47], [-3.6, 5.51, 21.86], [-2.59, 7.5, 21.5], [-0.28, 8.78, 20.66], [-0.28, 6.27, 20.54], [-2.33, 5.07, 20.15], [-4.51, 6.33, 20.09], [-2.35, 7.77, 19.07], [-0.15, 7.67, 18.77], [-0.76, 9.77, 18.21], [-3.29, 5.94, 18.19], [-1.13, 5.9, 18.06], [-2.69, 3.73, 17.99]], "largest_force_eV_per_A": 0.027}, "run_times": ["structure search with the learned potential PET-MAD and D3 (232 atoms): 239 s on 16 vCPUs (AMD EPYC).", "r²SCAN+rVV10 relaxation of a slab in our DFT code, 2 runs (160 to 232 atoms): 316 to 834 s each on 16 vCPUs (AMD EPYC, Intel Xeon).", "r²SCAN+rVV10 single point of a slab in our DFT code (232 atoms): 507 s on 60 vCPUs (AMD EPYC).", "r²SCAN+rVV10 relaxation of a slab in our DFT code (72 atoms): 365 s on 16 vCPUs (Intel Xeon).", "r²SCAN+rVV10 single point of a slab in our DFT code (72 atoms): 187 s on 16 vCPUs (AMD EPYC).", "r²SCAN+rVV10 single point of a slab in our DFT code (160 atoms): 450 s on 16 vCPUs (AMD EPYC)."]}